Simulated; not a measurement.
{"title": "H(g) + SiH₂Cl* → SiH₂* + HCl(g), at a surface C atom on otherwise H-covered diamond(110)", "sort": "abstraction by a radical", "process": "epitaxy on diamond from the vapour, or its doping, pretreatment or contamination", "equation": "H(g) + SiH₂Cl* → SiH₂* + HCl(g)", "surface": "H-covered diamond(110): unreconstructed. Each dangling bond bears H, except at the reacting site. The site is two bonded surface atoms (C and C), of which the first bears SiH₂Cl and the second H. The step takes place at the first of those two atoms. In the equation, * marks a group on the surface.", "molecules": ["atomic hydrogen"], "series": [{"series": "abstraction by a radical, as the reaction changes (crystal: diamond; face: (110); cover of the other sites: H; other atom's group: H; at a surface C atom)", "what_changes": "the reaction", "here": "H(g) + SiH₂Cl* → SiH₂* + HCl(g)"}, {"series": "abstraction by a radical, as the face changes (reaction: H(g) + SiH₂Cl* → SiH₂* + HCl(g); crystal: diamond; cover of the other sites: H; other atom's group: H; at a surface C atom)", "what_changes": "the face", "here": "(110)"}], "method": {"slab": "The slab has 4 atomic layers, and was built at the bulk's r²SCAN+rVV10 lattice constants. Its lowest layer is held, as is the underside's ending of H. The top's reconstruction and cover were chosen, and weren't tested against others. For this record DFT relaxed all but the 48 held atoms of the slab's 147 (SiC₉₆H₄₉Cl), in a periodic cell of 10.06 by 10.67 Å at 90° (1.07 nm²) that is 22.5 Å high.", "dft": "Plane-wave PAW DFT in our DFT code, with a cutoff of 510 eV (around which the plane waves fade out), a 2×2 mesh of k-points shifted from Γ by 0.5 and 0.5 of a step, Gaussian smearing of 0.02 eV and a dipole correction. Each gas is one molecule in a box, at the same cutoff. Structures were converged on r²SCAN+rVV10's own forces, to 0.03 eV/Å unless a doubt says otherwise, by our optimiser, in which a learned potential only chooses the next point. Each energy is then a single point with a search for lower electronic states, magnetic ones included. The values in HSE06-D3(BJ), rev-vdW-DF2, RPBE and ωB97M-V are such single points on r²SCAN+rVV10's structures, and not those methods' own minima or saddles. RPBE has no dispersion term, so can put a state that dispersion binds, as it does a large adsorbed molecule, far too high.", "search": "Paths were searched with the potential PET-MAD (PET-MAD-S 1.6, learned from r²SCAN without spin), with D3(BJ) added. From 1 choice of reacting atoms it relaxed 80 poses with the bonds half made, tried to climb from 2 of them to saddles, and drove the bonds from 10 other starts, and found 9 paths, repeats included. One of the lowest paths was then tried in DFT. Each saddle has a negative curvature in DFT, and was followed down on both sides. A lower path, or another reaction altogether, may exist. Any barrier between the gas and the path's start wasn't searched for in DFT.", "clusters": "A value “on a cluster” is the slab's in ωB97M-V, plus the named method's less ωB97M-V's on CH6ClSi, which is cut from each structure around the reacting atoms, with H on its 3 cut bonds. A gas is its own cluster. Those runs are our DFT code's, all-electron and scalar-relativistic, with the functionals in x2c-TZVPPall with added diffuse functions, and with no counterpoise correction. CCSD(T) is on restricted Hartree–Fock orbitals, with a frozen core and frozen natural orbitals, in x2c-TZVPPall, and MP2 adds the step to x2c-QZVPPall with diffuse functions, without extrapolating. Whatever the cluster leaves out, such as most of a molecule's binding by dispersion, stays the hybrid's. As a test of the cut, the change from r²SCAN+rVV10 to ωB97M-V in the barrier differs by 0.08 eV between cluster and slab, or 22% of that value.", "zero_point_terms": "They are harmonic, from the vibrations of 6 atoms at and around the reacting bonds, with all the others held. Each is for r²SCAN+rVV10's own states, and needn't suit a method whose value is between others."}, "known_errors": ["This sort of step missed our check against measurements. Against 3 measured activation energies for an H atom to take hydrogen from silicon or diamond, with zero-point terms added and the lowest of our mechanisms for each, r²SCAN+rVV10 was off by 0.15 eV on average (131% of their mean size), and too low in each. Most of that error is diamond's, as silicon has almost no barrier.", "In 94 random steps of this kind, a second search with two to four times the tries found a path more than 0.1 eV lower, or one with no barrier, in 6, where barriers averaged 1.0 eV. Six slower ones hadn't ended, and neither search can find a mechanism that wasn't among its routes.", "On our structures, mostly of non-metals, VASP's single points repeated 133 of r²SCAN+rVV10's barriers to 0.008 eV on average (1% of their mean size), and 159 reaction energies to 0.012 eV (1%). A finer k-mesh moved such values by under 0.01 eV on average (under 1%), and by 0.17 eV at most.", "Energies are electronic ones, extrapolated to no smearing, with no zero-point, thermal or entropy terms and no spin–orbit coupling. They hold for this slab and coverage, and the slab's size wasn't varied for this case."], "reacting_bonds": {"site_and_mechanism": "the radical bonds to the Cl atom", "bonds_to_form": ["H148–Cl145"], "bonds_to_break": ["Si144–Cl145"]}, "outcome": "One saddle was found on the path.", "values": [{"quantity": "barrier", "definition": "The energy of the saddle less that of intermediate 1. That minimum lies above the reactants apart in ωB97M-V, so there the rise from the gas is larger.", "eV": {"r²SCAN+rVV10": 0.36, "CCSD(T) on a cluster": 0.64, "HSE06-D3(BJ)": 0.45, "rev-vdW-DF2": 0.24, "RPBE": 0.2, "ωB97M-V": 0.62}, "agreement": "The slab's 4 methods with dispersion span 0.38 eV, or 106% of r²SCAN+rVV10's value.", "zero_point_term_to_add_eV": {"r²SCAN+rVV10": 0.0}}, {"quantity": "saddle's energy from the gas", "definition": "The energy of the saddle less that of the reactants apart. It's negative where the saddle lies below the gas's level.", "eV": {"r²SCAN+rVV10": 0.26, "CCSD(T) on a cluster": 0.64, "HSE06-D3(BJ)": 0.42, "rev-vdW-DF2": 0.13, "RPBE": 0.28, "ωB97M-V": 0.65}, "agreement": "The slab's 4 methods with dispersion agree on the sign, and span 0.52 eV, or 200% of r²SCAN+rVV10's value. RPBE, without dispersion, has the same sign as r²SCAN+rVV10.", "zero_point_term_to_add_eV": {"r²SCAN+rVV10": 0.03}}, {"quantity": "reverse barrier", "definition": "The energy of the saddle less that of the path's end.", "eV": {"r²SCAN+rVV10": 0.48, "CCSD(T) on a cluster": 0.75, "HSE06-D3(BJ)": 0.59, "rev-vdW-DF2": 0.47, "RPBE": 0.61, "ωB97M-V": 0.68}, "agreement": "The slab's 4 methods with dispersion span 0.21 eV, or 44% of r²SCAN+rVV10's value.", "zero_point_term_to_add_eV": {"r²SCAN+rVV10": -0.09}}, {"quantity": "largest rise", "definition": "Each method's own largest rise from one state to a later one, between the reactants and the products, among the states that it calculated. In r²SCAN+rVV10 it's from intermediate 1 to the saddle.", "eV": {"r²SCAN+rVV10": 0.36, "CCSD(T) on a cluster": 0.64, "HSE06-D3(BJ)": 0.45, "rev-vdW-DF2": 0.24, "RPBE": 0.28, "ωB97M-V": 0.65}, "agreement": "The slab's 4 methods with dispersion span 0.41 eV, or 114% of r²SCAN+rVV10's value.", "zero_point_term_to_add_eV": {"r²SCAN+rVV10": 0.0}}, {"quantity": "adsorption energy", "definition": "The energy of intermediate 1 less that of the reactants apart. It's negative where the gas binds, before it reacts. Only places near the reacting sites were searched.", "eV": {"r²SCAN+rVV10": -0.11, "CCSD(T) on a cluster": 0.0, "HSE06-D3(BJ)": -0.04, "rev-vdW-DF2": -0.12, "RPBE": 0.08, "ωB97M-V": 0.03}, "agreement": "The slab's 4 methods with dispersion lie on both sides of zero, and span 0.15 eV, or 136% of r²SCAN+rVV10's value. RPBE, without dispersion, has the opposite sign to r²SCAN+rVV10.", "zero_point_term_to_add_eV": {"r²SCAN+rVV10": 0.03}}, {"quantity": "reaction energy", "definition": "The energy of the products apart less that of the reactants apart. It's negative where the step releases energy. The surface after was relaxed from this path's end, and may not be in its lowest form.", "eV": {"r²SCAN+rVV10": -0.06, "CCSD(T) on a cluster": 0.07, "HSE06-D3(BJ)": 0.0, "rev-vdW-DF2": -0.18, "RPBE": -0.38, "ωB97M-V": 0.15}, "agreement": "The slab's 4 methods with dispersion disagree on the sign, and span 0.33 eV. RPBE, without dispersion, has the same sign as r²SCAN+rVV10. CCSD(T) on a cluster has the opposite sign to r²SCAN+rVV10.", "zero_point_term_to_add_eV": {"r²SCAN+rVV10": 0.09}}, {"quantity": "reaction energy before anything leaves", "definition": "The energy of the path's end less that of the reactants apart.", "eV": {"r²SCAN+rVV10": -0.22, "CCSD(T) on a cluster": -0.11, "HSE06-D3(BJ)": -0.17, "rev-vdW-DF2": -0.35, "RPBE": -0.33, "ωB97M-V": -0.02}, "agreement": "The slab's 4 methods with dispersion agree on the sign, and span 0.33 eV, or 150% of r²SCAN+rVV10's value. RPBE, without dispersion, has the same sign as r²SCAN+rVV10.", "zero_point_term_to_add_eV": {"r²SCAN+rVV10": 0.11}}, {"quantity": "desorption energy of what leaves", "definition": "The energy of the products apart less that of the path's end. It includes the surface's relaxation afterwards, and no barrier to it was searched for.", "eV": {"r²SCAN+rVV10": 0.17, "CCSD(T) on a cluster": 0.18, "HSE06-D3(BJ)": 0.17, "rev-vdW-DF2": 0.16, "RPBE": -0.06, "ωB97M-V": 0.17}, "agreement": "The slab's 4 methods with dispersion agree on the sign, and span 0.01 eV, or 6% of r²SCAN+rVV10's value. RPBE, without dispersion, has the opposite sign to r²SCAN+rVV10.", "zero_point_term_to_add_eV": {"r²SCAN+rVV10": -0.02}}], "rate_constants": {"about": "log₁₀ of rates in s⁻¹ over one saddle at one site, by harmonic transition-state theory. Each takes its method's energies, and r²SCAN+rVV10's quantum vibrations of the atoms that the zero-point terms cover, with those under 50 cm⁻¹ raised to that. The spread is that of the methods with dispersion. It isn't the whole error, since tunnelling, other paths, anharmonic motion and the other atoms' entropy are left out. None is given where a barrier is too low for the theory, or from a molecule that the method binds by under 3kT. They haven't been checked against measurements, and aren't rates of growth or etching.", "tables": [{"of": "From the gas over the saddle. It's for a free site and an ideal gas at 1 Torr, and holds while adsorbed molecules mostly desorb again. None is given where they would mostly fill the site.", "rates": [{"celsius": 700, "log10_per_second": {"r²SCAN+rVV10": 4.1, "CCSD(T) on a cluster": 2.1, "HSE06-D3(BJ)": 3.2, "rev-vdW-DF2": 4.7, "RPBE": 3.9, "ωB97M-V": 2.0}, "spread_in_decades": 2.7}, {"celsius": 900, "log10_per_second": {"r²SCAN+rVV10": 4.3, "CCSD(T) on a cluster": 2.7, "HSE06-D3(BJ)": 3.6, "rev-vdW-DF2": 4.9, "RPBE": 4.2, "ωB97M-V": 2.6}, "spread_in_decades": 2.3}, {"celsius": 1100, "log10_per_second": {"r²SCAN+rVV10": 4.5, "CCSD(T) on a cluster": 3.1, "HSE06-D3(BJ)": 3.9, "rev-vdW-DF2": 5.0, "RPBE": 4.4, "ωB97M-V": 3.1}, "spread_in_decades": 1.9}]}]}, "notes": ["Where two minima follow each other on the path, the saddle between them wasn't located. They can differ in conformation or in bonding.", "In the potential, 9 of the 9 paths that were found reached the product with no saddle."], "states": {"about": "All of these are r²SCAN+rVV10's, unless a key names another method. An atom's number is its place in the cell, and a bonded neighbour is any atom within about 1.3 times the sum of the covalent radii, which at a saddle can be a mere contact. Energies count from the surface before the step, with any arriving gas far away. An imaginary wavenumber is from DFT's curvature along a direction that the optimiser's model gave, so its size is a lower limit. Stiff vibrations are the harmonic ones above 1300 cm⁻¹, of the atoms around the reacting bonds alone. Atoms' moments are Hirshfeld's. A slab's gap and edges are those of the whole thin slab at its k-points, surface states and underside included, so they aren't the material's own. Those points omit Γ, so they can overstate even the slab's gap, and serve only to compare states. Where a molecule has no bound empty level, its LUMO is a state of its box. The dipole is the whole cell's, and is positive where its positive end is on top.", "in_order": [{"state": "the surface before the step", "is": "a minimum", "lengths_Å": {"Si144–Cl145": 2.1}, "stiff_vibrations_per_cm": [2203, 2209], "bonded_neighbours_Å": {"Si144": "H147 1.48, H146 1.48, C11 1.97, Cl145 2.10", "Cl145": "Si144 2.10"}, "bader_charges_e": {"Si144": 2.73, "Cl145": -0.79}, "gap_eV": {"r²SCAN+rVV10": 3.46, "HSE06-D3(BJ)": 3.94}, "band_edges_from_the_vacuum_eV": {"r²SCAN+rVV10": {"highest_filled": -4.67, "lowest_empty": -1.21}, "HSE06-D3(BJ)": {"highest_filled": -5.16, "lowest_empty": -1.22}}, "dipole_e_Å": -0.41}, {"state": "the arriving gas", "is": "an atom of H", "bonded_neighbours_Å": {"H148": "none"}, "bader_charges_e": {"H148": 0.0}, "moments_muB": {"molecule": 1.0, "H148": 1.0}}, {"state": "the path's start", "is": "a minimum", "energy_eV": -0.02, "lengths_Å": {"H148–Cl145": 2.95, "Si144–Cl145": 2.1}}, {"state": "intermediate 1", "is": "a minimum", "energy_eV": -0.11, "lengths_Å": {"H148–Cl145": 3.06, "Si144–Cl145": 2.1}, "stiff_vibrations_per_cm": [2200, 2212], "bonded_neighbours_Å": {"Si144": "H147 1.48, H146 1.48, C11 1.97, Cl145 2.10", "Cl145": "Si144 2.10", "H148": "none"}, "bader_charges_e": {"Si144": 2.73, "Cl145": -0.78, "H148": -0.01}, "moments_muB": {"cell": 1.0, "H148": 0.82}, "gap_eV": {"r²SCAN+rVV10": 1.45, "HSE06-D3(BJ)": 2.94}, "dipole_e_Å": -0.44}, {"state": "the saddle", "is": "a saddle", "energy_eV": 0.26, "lengths_Å": {"H148–Cl145": 1.6, "Si144–Cl145": 2.32}, "angles_deg": {"Si144–Cl145–H148": 164}, "imaginary_wavenumber_per_cm": 506, "stiff_vibrations_per_cm": [2186, 2199], "bonded_neighbours_Å": {"Si144": "H147 1.49, H146 1.49, C11 1.95, Cl145 2.32", "Cl145": "H148 1.60, Si144 2.32", "H148": "Cl145 1.60"}, "bader_charges_e": {"Si144": 2.46, "Cl145": -0.58, "H148": 0.05}, "moments_muB": {"cell": 1.0, "H148": 0.47, "Si144": 0.22, "Cl145": 0.17}, "gap_eV": {"r²SCAN+rVV10": 1.91, "HSE06-D3(BJ)": 2.45}, "dipole_e_Å": -0.48}, {"state": "the path's end", "is": "a minimum", "energy_eV": -0.22, "lengths_Å": {"H148–Cl145": 1.28, "Si144–Cl145": 3.82}, "stiff_vibrations_per_cm": [2123, 2140, 2922], "bonded_neighbours_Å": {"Si144": "H147 1.50, H146 1.50, C11 1.94", "Cl145": "H148 1.28", "H148": "Cl145 1.28"}, "bader_charges_e": {"Si144": 2.04, "Cl145": -0.3, "H148": 0.28}, "moments_muB": {"cell": 1.0, "Si144": 0.59}, "gap_eV": {"r²SCAN+rVV10": 1.89, "HSE06-D3(BJ)": 2.38}, "dipole_e_Å": -0.18}, {"state": "the surface after the step", "is": "a minimum", "stiff_vibrations_per_cm": [2126, 2143], "bonded_neighbours_Å": {"Si144": "H147 1.50, H146 1.50, C11 1.94"}, "bader_charges_e": {"Si144": 2.02}, "moments_muB": {"cell": 1.0, "Si144": 0.62}, "gap_eV": {"r²SCAN+rVV10": 1.96, "HSE06-D3(BJ)": 2.45}, "band_edges_from_the_vacuum_eV": {"r²SCAN+rVV10": {"highest_filled": -4.36, "lowest_empty": -2.4}, "HSE06-D3(BJ)": {"highest_filled": -4.71, "lowest_empty": -2.26}}, "dipole_e_Å": -0.28}, {"state": "the leaving gas", "is": "a molecule of HCl", "lengths_Å": {"H148–Cl145": 1.28}, "stiff_vibrations_per_cm": [2973], "bonded_neighbours_Å": {"Cl145": "H148 1.28", "H148": "Cl145 1.28"}, "bader_charges_e": {"Cl145": -0.29, "H148": 0.29}, "homo_lumo_gap_eV": {"r²SCAN+rVV10": 7.77, "HSE06-D3(BJ)": 8.29}}]}, "structures": {"about": "Positions in Å of the reacting groups and the atoms that hold them, with the vacuum along +z. The slab is periodic in its plane, so two bonded atoms may be printed a cell apart. The minima and saddles are r²SCAN+rVV10's.", "the path's start": "C11 5.03 3.54 10.69; Si144 5.03 3.97 12.62; Cl145 5.02 5.77 13.69; H146 3.84 3.30 13.19; H147 6.24 3.32 13.19; H148 4.66 5.63 16.62", "the saddle": "C11 5.03 3.54 10.68; Si144 5.03 4.07 12.56; Cl145 5.02 6.03 13.81; H146 3.84 3.46 13.20; H147 6.24 3.47 13.20; H148 5.02 7.10 15.00", "the path's end": "C11 5.03 3.53 10.69; Si144 5.03 4.18 12.52; Cl145 4.56 7.56 14.23; H146 3.84 3.62 13.23; H147 6.23 3.63 13.23; H148 4.47 8.69 14.82"}, "run_times": ["relaxations with the learned potential PET-MAD and D3(BJ) (147 atoms): 47 s on 8 vCPUs (Intel Xeon).", "search for the step's paths with the learned potential PET-MAD and D3(BJ) (148 atoms): 1,502 s on 16 vCPUs (AMD EPYC).", "r²SCAN+rVV10 relaxation in our DFT code, with the learned potential PET-MAD choosing the steps, 2 runs (146 to 147 atoms): 38 to 176 s each on 16 vCPUs (AMD EPYC, Intel Xeon).", "r²SCAN+rVV10 single point in our DFT code, with a search for lower electronic states, 6 runs (146 to 148 atoms): 113 to 281 s each on 16 vCPUs (AMD EPYC, AMD EPYC 9755, Intel Xeon 6975P-C, Intel Xeon Platinum 8488C).", "r²SCAN+rVV10 relaxation of a molecule in our DFT code, with the learned potential PET-MAD choosing the steps, 2 runs (1 to 2 atoms): 16 to 35 s each on 8 vCPUs (AMD EPYC, Intel Xeon).", "r²SCAN+rVV10 single point of a molecule in our DFT code, with a search for lower electronic states, 2 runs (1 to 2 atoms): 17 to 34 s each on 8 vCPUs (AMD EPYC, Intel Xeon).", "r²SCAN+rVV10 search for saddles and their ends in our DFT code, with the learned potential PET-MAD choosing the steps (148 atoms): 3,236 s on 16 vCPUs (Intel Xeon).", "rev-vdW-DF2 single point of a molecule in our DFT code, with a search for lower electronic states, 2 runs (1 to 2 atoms): 10 to 16 s each on 8 vCPUs (AMD EPYC, Intel Xeon).", "RPBE single point of a molecule in our DFT code, with a search for lower electronic states, 2 runs (1 to 2 atoms): 7 to 10 s each on 8 vCPUs (AMD EPYC, Intel Xeon).", "HSE06-D3(BJ) single point of a molecule in our DFT code, with a search for lower electronic states, 2 runs (1 to 2 atoms): 8 to 15 s each on 8 vCPUs (AMD EPYC, Intel Xeon).", "ωB97M-V single point of a molecule in our DFT code, with a search for lower electronic states, 2 runs (1 to 2 atoms): 18 to 37 s each on 8 vCPUs (AMD EPYC, Intel Xeon).", "rev-vdW-DF2 single point in our DFT code, with a search for lower electronic states (147 atoms): 62 s on 16 vCPUs (Intel Xeon).", "RPBE single point in our DFT code, with a search for lower electronic states (147 atoms): 73 s on 16 vCPUs (Intel Xeon 6975P-C).", "HSE06-D3(BJ) single point in our DFT code, with a search for lower electronic states (147 atoms): 21 s on one H100.", "ωB97M-V single point in our DFT code, with a search for lower electronic states (147 atoms): 37 s on one H100.", "rev-vdW-DF2 single points on 4 structures in our DFT code, with a search for lower electronic states (148 atoms): 542 s on 16 vCPUs (Intel Xeon Platinum 8488C).", "RPBE single points on 4 structures in our DFT code, with a search for lower electronic states (148 atoms): 326 s on 16 vCPUs (Intel Xeon 6975P-C).", "HSE06-D3(BJ) single points on 4 structures in our DFT code, with a search for lower electronic states (148 atoms): 77 s on one H100.", "ωB97M-V single points on 4 structures in our DFT code, with a search for lower electronic states (148 atoms): 142 s on one H100.", "r²SCAN+rVV10 force constants by finite differences in our DFT code, 5 runs (146 to 148 atoms): 286 to 977 s each on 16 vCPUs (AMD EPYC 9755, Intel Xeon, Intel Xeon 6975P-C).", "r²SCAN+rVV10 force constants by finite differences in our DFT code, 2 runs (1 to 2 atoms): 24 to 31 s each on 8 vCPUs (AMD EPYC, AMD EPYC 9755).", "single points of a molecule or a capped cluster in HSE06-D3(BJ), ωB97M-V, r²SCAN+rVV10, in a triple-zeta basis, in our DFT code, 7 runs (1 to 9 atoms): 3 to 11 s each on 8 vCPUs (AMD EPYC, Intel Xeon).", "CCSD(T) of a molecule or a capped cluster in a triple-zeta basis, with MP2 in a quadruple-zeta one, in our DFT code, 7 runs (1 to 9 atoms): 2 to 49 s each on 8 vCPUs (AMD EPYC, Intel Xeon, Intel Xeon 6975P-C)."]}